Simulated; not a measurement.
{"material": "amorphous Si₆₂Al₃₈ oxynitride with 10% N", "nominal_atomic_percent": {"Al": 13.95, "N": 6.33, "O": 56.96, "Si": 22.76}, "how_its_cells_were_made": "The learned potential PET-MAD-S 1.6 cooled 6 melts of about 99 atoms (starting temperature 4000 to 4400 K) at 87 to 97 K/ps, with its pressure corrected to DFT's, to 45% of their starting temperature, and then to 300 K in a few ps. VASP, in r²SCAN+rVV10 without spin, then relaxed each glass's atoms and volume at 0 K. Springs kept the hot anions from pairing. So fast a quench leaves more disorder than a real glass has, and the composition may really crystallise or unmix.", "cell": "Number 4 of 6. One cell's values scatter about the glass's.", "atoms_in_the_cell": {"Al": 14, "N": 6, "O": 56, "Si": 22}, "structure": {"method": "A learned potential's quench, last relaxed in r²SCAN+rVV10 by our DFT code.", "cubic_cell_side_angstrom": 10.715, "positions_angstrom": {"Al": [[1.67, 6.02, 2.76], [1.74, 7.5, 8.51], [7.08, 4.71, 3.68], [8.75, 2.29, 2.48], [1.17, 0.21, 10.55], [5.27, 4.96, 10.19], [10.02, 4.59, 2.89], [4.82, 6.78, 2.51], [4.61, 1.04, 0.06], [6.02, 0.68, 4.65], [1.1, 2.86, 4.07], [10.35, 6.09, 8.12], [1.97, 4.33, 9.42], [4.98, 8.86, 6.55]], "N": [[9.32, 4.64, 7.53], [9.8, 2.8, 3.99], [4.83, 2.0, 9.12], [0.46, 10.33, 8.94], [3.29, 7.55, 9.62], [9.16, 9.42, 7.13]], "O": [[2.01, 2.99, 5.55], [10.46, 8.5, 4.94], [10.55, 7.73, 8.93], [3.91, 8.32, 2.09], [7.79, 8.73, 5.05], [7.13, 3.09, 2.76], [6.21, 7.44, 3.33], [9.41, 2.1, 6.73], [0.67, 6.71, 6.8], [4.84, 6.27, 0.74], [3.45, 4.87, 10.17], [3.98, 7.67, 5.66], [1.06, 4.41, 3.19], [7.05, 9.31, 0.99], [0.02, 1.28, 0.51], [6.1, 7.93, 9.81], [3.81, 0.36, 1.83], [4.33, 2.78, 1.72], [2.56, 3.25, 8.1], [4.39, 9.83, 10.64], [8.62, 8.21, 2.77], [2.13, 6.36, 1.16], [7.2, 2.76, 7.83], [9.31, 2.7, 9.44], [1.24, 5.77, 8.88], [4.65, 3.08, 6.68], [3.16, 5.23, 6.12], [10.49, 6.33, 2.22], [9.88, 5.77, 4.92], [4.56, 9.44, 8.13], [8.69, 6.9, 6.81], [6.26, 3.94, 0.41], [6.68, 10.2, 3.22], [8.52, 0.72, 1.9], [5.61, 4.66, 8.55], [1.58, 6.8, 4.46], [6.45, 8.06, 7.12], [3.5, 6.05, 3.51], [7.39, 1.71, 4.98], [4.75, 1.65, 3.96], [5.58, 4.9, 2.82], [9.45, 0.26, 4.78], [2.13, 1.86, 3.1], [1.85, 9.66, 0.84], [2.68, 0.73, 7.59], [6.15, 1.07, 0.92], [8.56, 9.17, 9.66], [7.45, 4.85, 5.35], [8.36, 5.46, 2.73], [2.69, 1.23, 10.16], [0.86, 3.61, 10.45], [8.28, 7.02, 0.5], [2.08, 8.8, 7.44], [5.38, 10.19, 5.6], [0.74, 10.61, 6.2], [9.58, 3.45, 1.38]], "Si": [[3.23, 1.74, 8.68], [10.3, 2.73, 0.04], [7.24, 8.63, 3.57], [3.3, 6.41, 0.12], [5.78, 3.54, 1.87], [9.87, 9.24, 8.7], [8.73, 5.41, 6.13], [3.38, 9.56, 1.28], [8.8, 3.05, 7.93], [7.11, 0.05, 1.66], [1.53, 10.29, 7.57], [10.11, 9.88, 5.75], [0.2, 7.02, 5.32], [4.62, 8.63, 9.46], [3.18, 6.47, 5.07], [5.64, 3.11, 8.06], [3.67, 1.67, 2.81], [7.5, 8.32, 10.53], [7.9, 8.34, 6.61], [8.98, 1.77, 5.19], [3.12, 3.63, 6.47], [8.95, 6.84, 1.99]]}}, "density": {"method": "The volume that VASP's r²SCAN+rVV10 gave after the learned potential's quench.", "known_error": "It was 4% from the measured density (root mean square) in 45 oxide glasses and dense films.", "g_per_cm3": 2.67}, "thermal_conductivity": {"method": "Calculated by the harmonic theory of Allen and Feldman, in r²SCAN+rVV10 without spin, by our plane-wave PAW DFT code. That relaxed the cell's atoms again at its volume, to 0.003 eV/Å, and found its force constants by perturbation theory, at 500 eV and Γ. They were interpolated to 4×4×4 wavevectors, with the long-ranged forces of the Born charges. A mode's diffusivity sums its couplings to the others by the heat flux, and we gave that sum's delta function a Gaussian's standard deviation of 1.6 meV, which is four spacings of the lower half of the modes. The modes have Bose–Einstein statistics, and the structure is frozen at every temperature. Anharmonicity, the long free paths of sound waves, any electrons' heat and a film's interfaces are left out.", "known_error": "It usually reads low, and it failed its check on films. For about 55 bulk oxide glasses at room temperature, it gave a median 0.8 of the measured value, and 0.65 to 1.1 for eight in ten. About a quarter of those were measured as diffusivities, which we multiplied by our own heat capacities. For 19 oxide and nitride films the median was 0.8 too, but that range was 0.5 to 1.6, and it predicted the changes between one laboratory's films no better than assuming none. In–Zn and In–Ga–Zn oxides read 0.45 to 0.75, and no oxide of Hf or Zr could be checked. Other temperatures are nearly unchecked, and the cold values can be much lower still, as Si₃N₄'s was at 100 K.", "at_300_k_w_per_m_k": 1.06, "along_x_y_and_z_at_300_k_w_per_m_k": [1.08, 1.06, 1.03], "by_temperature_w_per_m_k": {"100 K": 0.47, "150 K": 0.695, "200 K": 0.856, "250 K": 0.973, "300 K": 1.06, "400 K": 1.18, "500 K": 1.25, "600 K": 1.29}}, "dielectric_response": {"method": "Perturbation theory in r²SCAN+rVV10 by our DFT code, on a shifted 2×2×2 mesh, with the ions' part from the harmonic modes at Γ. One soft mode can dominate that part in a cell.", "known_error": "These weren't themselves checked against measurements. In 356 oxide cells both constants were a median 2% above those of a method in VASP, whose static constant erred by about 25% against measured oxides. That one was 1.6 to 1.8 times too high for five of nine films with much La or Zr, and only 0.4 to 0.6 of the four highest measured constants, those of Nb₂O₅, SrTa₂O₆, LaLuO₃ and a bismuth borate.", "electronic_dielectric_constant": 2.57, "static_dielectric_constant": 6.75, "mean_born_charges_e": {"Al": 2.77, "N": -2.0, "O": -1.72, "Si": 3.17}}, "run_times": ["r²SCAN+rVV10 relaxation, perturbation theory with a field and Allen–Feldman sums in our DFT code (98 atoms): 347 s on 16 vCPUs (AMD EPYC)."]}